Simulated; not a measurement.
{"formula": "Ag2TeSe4", "space_group": "Pbam", "property": "relaxed structure and formation energy", "method": {"name": "r²SCAN+rVV10", "program": "dft"}, "notes": ["The values with spin–orbit coupling rest on a further run, with no atom moved. All the others leave it out.", "The hull is built from a list of measured and predicted phases of these elements, in the same method. Most of those were relaxed by a learned potential and then loosely by DFT, which in a few left the potential's cell as it was.", "In our tests the cohesive energies of 22 transition metals missed by 0.4 eV per atom on average, and a compound carries its elements' errors in proportion.", "The states at the Fermi level are averaged over about 0.1 eV.", "A label such as Se1 counts that element's sites, in the structure's order.", "The formation energy is relative to fcc Ag, trigonal Te and trigonal Se.", "Our list of phases has no other structure of this formula, so none was compared."], "structure": {"cell": {"a": 5.932, "b": 14.617, "c": 3.969}, "sites": [["Ag", "4g", 0.0611, 0.2723, 0], ["Te", "2b", 0, 0, 0.5], ["Se", "4g", 0.1432, 0.5531, 0], ["Se", "4h", 0.1504, 0.8239, 0.5]], "relaxed_in": "r²SCAN+rVV10", "before_relaxation": {"source": "a calculated one from the Alexandria database", "space_group": "Pbam", "cell": {"a": 6.073, "b": 14.77, "c": 4.004}, "sites": [["Ag", "4g", 0.0588, 0.2748, 0], ["Te", "2b", 0, 0, 0.5], ["Se", "4g", 0.1475, 0.5506, 0], ["Se", "4h", 0.1503, 0.8221, 0.5]]}}, "values": {"formation_energy_eV_per_atom": 0.013, "energy_above_hull_meV_per_atom": 89, "cohesive_energy_eV_per_atom": 2.79, "band_gap_eV": 0.0, "states_at_fermi_level_per_eV_per_atom": 0.5, "unenhanced_sommerfeld_coefficient_mJ_per_K2_per_mol_of_atoms": 1.18, "density_g_per_cm3": 6.36, "volume_Å3_per_atom": 24.58, "magnetic_order": "none", "formation_energy_with_spin_orbit_eV_per_atom": 0.015, "band_gap_with_spin_orbit_eV": 0.0, "states_at_fermi_level_with_spin_orbit_per_eV_per_atom": 0.52, "dimensions_of_bonding": 3, "is_polar": false, "nearest_neighbours_Å": {"Se–Se": 2.3, "Te–Se": 2.72, "Ag–Se": 2.73}, "neighbours": {"Ag": "5 Se (2 at 2.73, 2 at 2.74 and 1 at 2.83 Å) and 2 Ag at 3.04 Å", "Te": "6 Se (2 at 2.72 and 4 at 3.00 Å)", "Se1": "1 Se at 2.30 Å, 1 Ag at 2.83 Å and 2 Te at 3.00 Å", "Se2": "1 Te at 2.72 Å and 4 Ag (2 at 2.73 and 2 at 2.74 Å)"}, "lowest_mixture_of_other_formulas": [{"formula": "AgSe2", "space_group": "Pa-3", "share_of_atoms": 0.714, "formation_energy_eV_per_atom": -0.088, "structure_is_by_analogy": true}, {"formula": "Te2Se", "space_group": "C2", "share_of_atoms": 0.214, "formation_energy_eV_per_atom": -0.019, "structure_is_from": "our own calculations"}, {"formula": "Ag2Se", "space_group": "P2_12_12_1", "share_of_atoms": 0.071, "formation_energy_eV_per_atom": -0.125, "structure_is_from": "the Materials Project"}], "energy_above_that_mixture_meV_per_atom": 89}, "notes_on_the_results": {"notes": ["DFT reaches this structure both by itself and after a learned potential has taken the relaxation's first steps. No distortion of lower symmetry was looked for, except any that an order of spins or orbitals brings, so the crystal may be unstable against one.", "Through its 5 Se, Ag shares edges with 4 Ag, and corners with 4 Ag (Ag–Se–Ag 132°) and 6 Te. Through its 6 Se, Te shares edges with 2 Te, and corners with 12 Ag.", "No lower state came from starting with parallel spins."], "on_the_method": {"known_error": "On compounds with a large volume per atom in our tests, it missed measured formation enthalpies by 0.06 eV per atom and volumes by 1.7% on average. Its competing phases and elements may have used any of our builds. Put on one zero, their energies agreed within 0.13 meV per atom in nine of ten, but about one magnetic run in fifty ended in another state."}}, "run_times": {"relaxation_and_ground_state": ["The learned potential PET-MAD, first guess at the structure, which DFT may not use (14 atoms): 11 s on 4 vCPUs (Intel Xeon).", "r²SCAN+rVV10 single point, 3 runs (14 atoms): from 22 s (24 k-points, spin-polarised) to 28 s (100 k-points, light settings) on 4 vCPUs (Intel Xeon), summing to 75 s.", "r²SCAN+rVV10 single point, 3 runs (14 atoms): from 10 s (100 k-points, spin-polarised, light settings) to 20 s (294 k-points) on 16 vCPUs (Intel Xeon), summing to 44 s.", "r²SCAN+rVV10 relaxation, 2 runs (14 atoms, 6 steps): 15 s (48 k-points) and 24 s (112 k-points) on 16 vCPUs (Intel Xeon).", "r²SCAN+rVV10 single point with band energies (14 atoms, 140 k-points, bands at 138 k-points): 28 s on 16 vCPUs (Intel Xeon).", "r²SCAN+rVV10 single point with density of states (14 atoms, 64 k-points, 512-point k-mesh for the density of states): 25 s on 16 vCPUs (Intel Xeon).", "r²SCAN+rVV10+SOC single point with density of states (14 atoms, 64 k-points, 512-point k-mesh for the density of states): 54 s on 16 vCPUs (AMD EPYC).", "Together these used 56 vCPU-minutes."]}}